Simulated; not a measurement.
{"formula": "YbB2C", "space_group": "P4_2/mbc", "property": "magnetic ground state among collinear orders", "method": {"name": "r²SCAN", "program": "dft", "known_error": "On compounds of Ce, Yb and the actinides in our tests, it told rightly whether a magnet has a net moment or is an antiferromagnet in 29 of 41, and gave moments to 30 of 43 that have no magnetic order."}, "notes": ["The moments are spins alone, and a site's is that within a sphere whose radius is about 0.4 of its atom's shortest bond.", "The values with spin–orbit coupling rest on a further run, with no atom moved and the spins started along c. All the others leave it out.", "A real form can lie above another if it is made at high pressure or temperature. DFT can also misrank two forms, as r²SCAN puts rutile above anatase, and hcp Co above bcc.", "r²SCAN binds trivalent Yb too weakly, by about 0.6 eV for each Yb atom beyond its usual error, and divalent YbCl₂ by 0.4, in our tests against measurement. It also puts Yb's filled 4f levels too high, which narrows the gap of a compound of divalent Yb or closes it."], "caution": "Some of these results are doubtful; see the notes after them.", "structure": {"cell": {"a": 6.74, "c": 7.372}, "sites": [["Yb", "8g", 0.1886, 0.6886, 0.25], ["B", "8h", 0.0343, 0.1504, 0], ["B", "8h", 0.0949, 0.4035, 0], ["C", "8h", 0.1781, 0.9585, 0]], "relaxed_in": "r²SCAN", "starting_structure": "a calculated one from the Materials Project"}, "values": {"magnetic_order": "antiferromagnetic", "kind_of_order_is_decided_in_this_method": true, "net_moment_μB_per_formula_unit": 0.0, "site_moments_μB": {"Yb": [0.38, -0.38]}, "with_spin_orbit": {"sizes_of_spin_moments_μB": {"Yb": 0.28}}, "without_it_on_the_same_k_points": {"sizes_of_spin_moments_μB": {"Yb": 0.39}}, "list_of_orders": [{"order": "the ground state's order (spins opposed in all of the Yb–Yb pairs at 3.47 Å, all at 3.69 Å and none at 4.91 Å)", "energy_meV_per_magnetic_atom": -16.3}, {"order": "spins opposed in half of the Yb–Yb pairs at 3.47 Å, half at 3.69 Å and none at 4.91 Å", "energy_meV_per_magnetic_atom": -10.8}, {"order": "spins opposed in all of the Yb–Yb pairs at 3.47 Å, half at 3.69 Å and none at 4.91 Å", "energy_meV_per_magnetic_atom": -10.7}, {"order": "spins opposed in all of the Yb–Yb pairs at 3.47 Å, none at 3.69 Å and none at 4.91 Å", "energy_meV_per_magnetic_atom": -10.0}, {"order": "no moments", "energy_meV_per_magnetic_atom": 0}]}, "ground_state": {"method": "r²SCAN", "program": "dft", "energy_above_hull_meV_per_atom": 13}, "notes_on_the_results": {"notes": ["By their coarse meshes of k-points, the list's energies can be several meV off.", "The crystal lies 13 meV per atom above another structure of this formula, one built by analogy with a form of LuB₂C, in space group Pbam.", "Spins are opposed in all of the Yb–Yb pairs at 3.47 Å and in none at 3.60 Å. Only some starts reach its moments, and DFT often gives such a metal moments that the real one lacks, so this one's may not be real.", "This is the lowest state found from 33 collinear starts. The list's distances and energies, per Yb, are from rougher runs with fewer k-points, on the structure relaxed from parallel spins. With the two compared states relaxed and with the full k-points, this state lies 8.5 meV per Yb below parallel spins. The list leaves out further states, from −9.8 up.", "Spin–orbit coupling takes the ground state's density of states at the Fermi level from 0.40 to 0.70 per eV per atom. So large a change may come from a sharp peak, and is then unreliable."]}}